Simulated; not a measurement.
{"formula": "Tl2SrMnCl6", "space_group": "R-3", "property": "Bader charges", "method": {"name": "r²SCAN+U+rVV10 (U = 1.7 eV on Mn), with Bader's analysis of the density", "program": "our DFT code", "known_error": "In our tests on over 100 crystals, our DFT code's and VASP's mean charges of an element differed by 0.01 e in the median, and by about 0.3 e at most, in perchlorates, where our DFT code's match a calculation with all the electrons."}, "notes": ["A Bader charge is not an oxidation state: in a salt it's usually smaller, and in an alloy it also counts how the atoms share the space.", "Our own script averages the atoms' charges, and gives any maximum of the density on a bond between two like atoms of a non-metal or metalloid to those atoms.", "The values leave out spin–orbit coupling.", "The remaining notes are on the crystal's structure and ground state.", "In our tests on five chlorides and bromides, the gap in r²SCAN with a U was up to 1.5 eV too narrow.", "With spin–orbit coupling a gap in r²SCAN+U+rVV10 is usually too narrow, so it needn't be nearer the real one than the gap without.", "r²SCAN+U+rVV10 can choose the wrong magnetic order, or give one to a crystal that really has none."], "structure": {"cell": {"a": 7.548, "c": 17.329}, "sites": [["Tl", "6c", 0, 0, 0.2658], ["Sr", "3a", 0, 0, 0], ["Mn", "3b", 0, 0, 0.5], ["Cl", "18f", 0.0299, 0.4347, 0.25]], "relaxed_in": "r²SCAN+U+rVV10 (U = 1.7 eV on Mn)", "starting_structure": "a calculated one from the Alexandria database"}, "values": {"mean_charges_e": {"Tl": 0.77, "Sr": 1.62, "Mn": 1.47, "Cl": -0.77}, "mean_basin_volumes_Å3": {"Tl": 33.0, "Sr": 18.4, "Mn": 11.1, "Cl": 31.6}}, "ground_state": {"method": "r²SCAN+U+rVV10", "program": "our DFT code", "energy_above_hull_meV_per_atom": 46, "magnetic_order": "antiferromagnetic"}, "notes_on_the_results": {"notes": ["The remaining notes are on the crystal's structure and ground state.", "The spins lie 7.2 Å or more apart and hardly couple, so they would be paramagnetic at all but the lowest temperatures."]}, "run_times": {"this_property": ["Our DFT code, r²SCAN+U+rVV10 single point with Bader charges (20 atoms, 81 k-points, spin-polarised): 49 s on 16 vCPUs (Intel Xeon)."]}}